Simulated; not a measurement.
{"formula": "FeNbO4", "space_group": "Pnc2", "property": "relaxed structure and formation energy", "method": {"name": "r²SCAN+U (U = 2.5 eV on Fe)", "program": "dft", "known_error": "On oxides and halides with a U in our tests, it missed measured formation enthalpies by 0.03 eV per atom and volumes by 1% on average. Its competing phases and elements may have used any of our builds. Put on one zero, their energies agreed within 0.13 meV per atom in nine of ten, but about one magnetic run in fifty ended in another state."}, "notes": ["A learned potential took the relaxation's first steps, and DFT finished it. No distortion of lower symmetry was looked for, except any that an order of spins or orbitals brings, so the crystal may be unstable against one.", "The hull is built from a list of measured and predicted phases of these elements, in the same method. Most of those were relaxed by a learned potential and then loosely by DFT, which in a few left the potential's cell as it was.", "The energies of the metals with a U, and of O₂, F₂ and Cl₂, each have a shift that is fitted to measured formation enthalpies.", "A label such as O1 counts that element's sites, in the structure's order.", "The formation energy is relative to Fe's fitted energy, bcc Nb and O₂'s fitted energy.", "The relaxed crystal is itself among the listed phases, one from the Materials Project.", "In our tests on oxides, the gap in r²SCAN with a U missed measured ones by 0.5 eV on average, and was about as often too wide as too narrow.", "r²SCAN+U can choose the wrong magnetic order, or give one to a crystal that really has none."], "values": {"formation_energy_eV_per_atom": -2.462, "energy_above_hull_meV_per_atom": 12, "band_gap_eV": 2.61, "gap_is_direct": false, "least_direct_gap_eV": 2.67, "density_g_per_cm3": 5.38, "volume_Å3_per_atom": 10.95, "magnetic_order": "antiferromagnetic", "kind_of_order_is_decided_in_this_method": true, "net_moment_μB_per_formula_unit": 0.0, "dimensions_of_bonding": 3, "is_polar": true, "nearest_neighbours_Å": {"Nb–O": 1.88, "Fe–O": 2.0}, "neighbours": {"Fe": "6 O (4 at 2.00 and 2 at 2.10 Å) [FeO₆ octahedron, angles 78 to 103°]", "Nb": "6 O (2 at 1.88, 2 at 1.96 and 2 at 2.19 Å) [NbO₆ octahedron, uneven bonds, angles 77 to 108°]", "O1": "1 Nb at 1.96 Å and 2 Fe at 2.00 and 2.10 Å", "O2": "2 Nb at 1.88 and 2.19 Å and 1 Fe at 2.00 Å"}, "shortest_distances_of_other_pairs_Å": {"Fe–Nb": 3.21, "Fe–Fe": 3.66, "Nb–Nb": 3.66}, "lowest_mixture_of_other_formulas": [{"formula": "Nb2O5", "space_group": "C2/c", "share_of_atoms": 0.583, "formation_energy_eV_per_atom": -2.995, "structure_is_from": "the Materials Project"}, {"formula": "Fe2O3", "space_group": "R-3c", "share_of_atoms": 0.417, "formation_energy_eV_per_atom": -1.703, "structure_is_from": "the Materials Project"}], "energy_above_that_mixture_meV_per_atom": -5}, "measured": ["Measured on NbFeO4 (alloy, Pbcn): band gap 2.08 eV (photoelectrochemical spectral response).", "Measured on FeNbO4 (phase not stated): band gap 2.05 eV (indirect, photoelectrolysis quantum efficiency).", "Measured on FeNbO4 (phase not stated): optical gap 2.05 eV (indirect, photoelectrolysis quantum efficiency).", "Measured on NbFeO4 (P2/c): volume 10.82 Å³/atom (diffraction)."], "structure": {"cell": {"a": 4.978, "b": 4.686, "c": 5.634}, "sites": [["Fe", "2a", 0, 0, 0], ["Nb", "2b", 0.5, 0, 0.3589], ["O", "4c", 0.1803, 0.2245, 0.2795], ["O", "4c", 0.332, 0.7293, 0.5554]], "relaxed_in": "r²SCAN+U (U = 2.5 eV on Fe)", "before_relaxation": {"source": "a calculated one from the Alexandria database", "space_group": "Pnc2", "cell": {"a": 5.051, "b": 4.74, "c": 5.722}, "sites": [["Fe", "2a", 0, 0, 0], ["Nb", "2b", 0.5, 0, 0.3555], ["O", "4c", 0.1807, 0.2243, 0.2754], ["O", "4c", 0.3303, 0.7281, 0.5503]]}}, "notes_on_the_results": {"notes": ["Through its 6 O, Fe shares edges with 2 Nb, and corners with 4 Fe (Fe–O–Fe 127°) and 4 Nb. Through its 6 O, Nb shares edges with 2 Fe, and corners with 4 Fe and 4 Nb (Nb–O–Nb 128°).", "The crystal lies 12 meV per atom above another structure of this formula, a measured one (COD 2002235) in space group P2/c. That structure has a formation energy of −2.474 eV per atom and 10.9 Å³ per atom, and is listed with 12 atoms in its primitive cell. On its own mesh of k-points, that structure's gap is 2.7 eV in r²SCAN+U (a full calculation may find another magnetic order, and a gap that differs by about 1 eV).", "Occupations of the d shells' natural orbitals, out of 1 for each spin, with U = 2.5 eV on Fe: Fe, majority 1.00 × 3, 0.99 × 2 and minority 0.25, 0.24, 0.10, 0.09, 0.08.", "The band gap is indirect, from a point near k = (0.19, 0.23, 0) to Γ. The least direct gap lies at a point near k = (0.23, 0.23, 0). Here k is in the reciprocal axes of the conventional cell."]}, "run_times": {"relaxation_and_ground_state": ["The learned potential PET-OMat, first guess at the structure, which DFT may not use (12 atoms): 7 s on 4 vCPUs (AMD EPYC).", "r²SCAN+U single point, 16 runs: from 8 s (12 atoms, 72 k-points, light settings) to 34 s (24 atoms, 36 k-points, spin-polarised, light settings) on 4 vCPUs (AMD EPYC), summing to 4.6 min.", "r²SCAN+U single point, 4 runs (spin-polarised): from 9 s (24 atoms, 45 k-points, light settings) to 17 s (12 atoms, 300 k-points) on 16 vCPUs (AMD EPYC), summing to 48 s.", "r²SCAN+U relaxation, 2 runs (12 atoms, 72 k-points, spin-polarised): 13 s (6 steps) and 16 s (5 steps) on 16 vCPUs (AMD EPYC).", "r²SCAN+U single point with band energies, 3 runs (12 atoms, 300 k-points, spin-polarised): from 14 s (bands at 40 k-points) to 32 s (bands at 67 k-points) on 16 vCPUs, summing to 70 s.", "Together these used 58 vCPU-minutes."]}}